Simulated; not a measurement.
{"formula": "Ca3Sn2O7", "space_group": "Cmc2_1", "property": "surface energy and band edges", "of": {"face": "(1 0 0)", "termination": "O, with Ca at 0.17 Å beneath it as cut"}, "method": {"name": "r²SCAN on a slab, with HSE06 for the band edges that are marked so", "program": "dft", "known_error": "In our tests on ten faces, ionisation energies were on average 0.4 eV off in HSE06 and 0.8 in r²SCAN, and up to 1.1 and 1.7 too low (MgO), and seven faces' affinities 0.3 and 0.4 eV off on average, and up to 0.9 and 1.2; the surface energy is untested."}, "notes": ["The band edges are the crystal's own, and leave out the face's states in the gap.", "The cut breaks 12.6 Ca–O (2.26 Å) bonds per nm², for the two new faces together.", "The slab is bare and stoichiometric. A learned potential (PET-OMat) chose its cut and starting positions, from which r²SCAN relaxed it, with its middle held. A reconstruction may have been missed.", "The values leave out spin–orbit coupling.", "The remaining notes are on the crystal's structure and ground state.", "The gap in r²SCAN is typically 20 to 30% too narrow, by our tests."], "caution": "The crystal's structure or ground state is in some doubt; see the notes after the results.", "values": {"surface_energy_J_per_m2": 0.96, "ionisation_energy_eV": 5.15, "electron_affinity_eV": 1.66, "ionisation_energy_hse06_eV": 5.87, "electron_affinity_hse06_eV": 1.42, "gap_at_face_eV": 3.24, "filled_surface_states_above_valence_top_eV": 0.26, "tensile_surface_stress_averaged_over_directions_N_per_m": 0.7, "outer_atoms_move_out_from_slab_middle_A": {"O": -0.02}}, "structure": {"cell": {"a": 19.661, "b": 5.561, "c": 5.72}, "sites": [["Ca", "4a", 0, 0.2362, 0], ["Ca", "8b", 0.1916, 0.2416, 0.1119], ["Sn", "8b", 0.1003, 0.2512, 0.555], ["O", "4a", 0, 0.3542, 0.5934], ["O", "8b", 0.0783, 0.0521, 0.255], ["O", "8b", 0.1212, 0.4483, 0.8524], ["O", "8b", 0.2003, 0.16, 0.5185]], "relaxed_in": "r²SCAN", "starting_structure": "a calculated one from the Materials Project", "slab": {"atoms": 72, "thickness_A": 29.5, "surface_cell": {"a": 5.56, "b": 5.72, "gamma": 90.0}}}, "ground_state": {"method": "r²SCAN", "program": "dft", "energy_above_hull_meV_per_atom": 25, "magnetic_order": "none"}, "notes_on_the_results": {"notes": ["The remaining notes are on the crystal's structure and ground state.", "Learned potentials relaxed some other structures of this formula and put them higher, and DFT didn't calculate them, so one may still be lower."]}, "run_times": {"this_property": ["The learned potential PET-OMat, first guess at the structure, which DFT may not use (24 atoms): 18 s on 4 vCPUs (AMD EPYC).", "The learned potential PET-OMat, screening and relaxations of candidate slabs, 5 runs: from 1.9 min (at most 200 atoms, 1 face) to 7.0 min (at most 128 atoms, 12 faces) on 16 vCPUs, summing to 18 min.", "r²SCAN relaxation in a fixed cell, 2 runs (48 atoms, cell with vacuum): 33 s (9 k-points, 4 steps) and 55 s (6 k-points, 6 steps) on 4 vCPUs.", "r²SCAN single point, 6 runs: from 18 s (24 atoms, 48 k-points) to 1.9 min (48 atoms, 8 k-points, cell with vacuum) on 4 vCPUs, summing to 5.8 min.", "r²SCAN relaxation in a fixed cell, 4 runs (cell with vacuum): from 20 s (72 atoms, 9 k-points, 2 steps) to 61 s (144 atoms, 3 k-points, 5 steps) on 16 vCPUs (AMD EPYC), summing to 2.5 min.", "r²SCAN single point, 9 runs: from 13 s (48 atoms, 6 k-points, cell with vacuum) to 3.6 min (72 atoms, 60 k-points, cell with vacuum) on 16 vCPUs (AMD EPYC), summing to 9.6 min.", "r²SCAN single point (48 atoms, 9 k-points, cell with vacuum): 37 s on 4 vCPUs (AMD EPYC).", "r²SCAN single point with band energies, 3 runs (cell with vacuum): from 83 s (72 atoms, 16 k-points, bands at 28 k-points) to 5.3 min (144 atoms, 8 k-points, bands at 13 k-points) on 16 vCPUs (AMD EPYC), summing to 8.1 min.", "r²SCAN single point with band energies (24 atoms, 36 k-points, bands at 1 k-point): 20 s on 4 vCPUs (AMD EPYC).", "HSE06 single point with band energies (24 atoms, 36 k-points, bands at 3 k-points): 45 s on 16 vCPUs (AMD EPYC).", "HSE06 single point, 3 runs (cell with vacuum): from 65 s (48 atoms, 9 k-points) to 3.6 min (96 atoms, 3 k-points) on 16 vCPUs (AMD EPYC), summing to 6.2 min.", "Together these used 13 vCPU-hours.", "These runs were for 4 cuts of its faces together."]}}